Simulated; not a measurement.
{"formula": "Cd0.886Mg0.114Se", "space_group": "P6_3mc", "property": "random alloy", "of": {"alloy": "Cd1-xMgxSe", "x": 0.114}, "method": {"name": "r²SCAN+rVV10 on a special quasirandom cell of 88 atoms, at 0 K and without the entropy of mixing; the gap is HSE06's without spin–orbit coupling, self-consistent on one k-point, plus what a dense mesh adds in the end members, and with degenerate band edges averaged", "program": "The DFT code, and icet 4.0 for the arrangement", "known_error": "In our tests on 14 alloys of tetrahedral semiconductors, the gap (with spin–orbit coupling, where that was calculated) was on average 0.2 eV narrower than the measured one (mostly at low temperature); outside the nitrides the bowing was on average 0.1 eV off, and usually too small; and six alloys' interaction parameters lay on average 0.03 eV from those fitted to phase diagrams, usually above."}, "notes": ["The gap with spin–orbit coupling is HSE06's, less the 0.11 eV that the coupling takes from the end members' gaps in r²SCAN+rVV10, in proportion.", "The distances are means over each shared site's 4 nearest atoms.", "The formation energy is relative to hcp Cd, hcp Mg and trigonal Se.", "Our list of phases has no other structure of this formula, so none was compared."], "values": {"band_gap_eV": 1.79, "band_gap_with_spin_orbit_eV": 1.68, "gap_type": "direct", "valence_top_at": "Γ", "conduction_bottom_at": "Γ", "bowing_at_this_x_eV": 0.29, "end_members_gaps_in_this_structure_eV": {"CdSe": 1.58, "MgSe": 3.68}, "mixing_energy_meV_per_atom": 1.1, "interaction_parameter_eV_per_shared_site": 0.022, "formation_energy_eV_per_atom": -0.808, "density_g_per_cm3": 5.35, "volume_Å3_per_atom": 28.14, "volume_above_vegards_law_percent": 0.0, "mean_nearest_neighbour_distances_Å": {"Cd–Se": 2.64, "Mg–Se": 2.57}}, "structure": {"cell": {"a": 4.302, "c": 7.02}, "sites": [[{"Cd": 0.886, "Mg": 0.114}, "2b", "1/3", "2/3", 0], ["Se", "2b", "1/3", "2/3", 0.3758]], "relaxed_in": "r²SCAN+rVV10", "starting_structure": "one between the relaxed CdSe and MgSe, both begun in the structure of CdSe, which is a measured one from the Crystallography Open Database"}, "ground_state": {"method": "r²SCAN+rVV10", "program": "dft", "energy_above_hull_meV_per_atom": 3}, "notes_on_the_results": {"notes": ["The structure is the supercell's average, in CdSe's symmetry, and the atoms lie up to 0.08 Å from its sites. A learned potential took the relaxation's first steps, and DFT finished it."]}, "run_times": {"this_property": ["r²SCAN+rVV10 single point, 6 runs (4 atoms): from 4 s (486 k-points) to 23 s (144 k-points, spin-polarised) on 4 vCPUs, summing to 66 s.", "r²SCAN+rVV10 relaxation, 2 runs (4 atoms, 4 steps): 9 s (144 k-points) and 16 s (108 k-points) on 4 vCPUs.", "r²SCAN+rVV10 relaxation (88 atoms, 2×2×2 k-mesh, 3 steps): 18 min on 16 vCPUs (Intel Xeon).", "r²SCAN+rVV10 single point with band energies, 6 runs (4 atoms): from 3 s (144 k-points, bands at 3 k-points) to 8 s (108 k-points, bands at 64 k-points) on 4 vCPUs, summing to 32 s.", "r²SCAN+rVV10 single point with band energies (88 atoms, 1 k-point, bands at 1 k-point): 3.4 min on 16 vCPUs (AMD EPYC).", "The learned potential PET-MAD, first guess at the structure, which DFT may not use (4 atoms): 10 s on 4 vCPUs (Intel Xeon).", "The learned potential PET-MAD, relaxations of the shaken end members, with the choice of their supercell (88 atoms): 29 s on 4 vCPUs (Intel Xeon).", "HSE06 single point with band energies, 4 runs (4 atoms, bands at 2 k-points): from 14 s (22 k-points) to 38 s (196 k-points) on 16 vCPUs (AMD EPYC), summing to 1.7 min.", "icet and the learned potential PET-MAD, search for a special quasirandom structure, and its relaxation to start DFT from (88 atoms): 23 s on 4 vCPUs (Intel Xeon).", "r²SCAN+rVV10+SOC single point with band energies, 2 runs (4 atoms, 22 k-points, bands at 2 k-points): 12 to 16 s each on 4 vCPUs (AMD EPYC).", "HSE06 single point with unfolded bands (88 atoms, 1 k-point, bands at 1 k-point): 36 min on 32 vCPUs (AMD EPYC).", "Together these used 26 vCPU-hours.", "Its runs, timed or not, include those on its pure end members."]}}